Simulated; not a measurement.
{"property": "migration barrier of a dopant or an impurity", "host": "MgO", "host_structure": "rock-salt", "guest": "P", "defect": "interstitial P", "charge": -1, "unpaired_electrons": 0, "choice_of_charge": "A rough first look in r²SCAN tried the charges +5, +3, +1 and −1. This one was taken as the lowest of those over part of the gap. It needn't be the stable one at a given Fermi level.", "definition": "The highest point of the lowest path that was found on which the guest can travel without end in at least one direction, counted from the defect's lowest form (a form is a relaxed local minimum), at a fixed charge and spin. As for diffusion in equilibrium, the path needn't pass through that form, though a guest that starts there has to get out of it first. The guest may take a host atom's site while that atom stays beside it (within 3.3 Å for the lowest form, unless the path has a lower one, and about 4.7 Å on the way, or 0.3 Å more in the larger cell). It leaves out the energy to form the defect, and any trapping at others.", "method": "Plane-wave PAW DFT in our DFT code, on the host's r²SCAN lattice, with the supercell fixed and all atoms free. Forms were relaxed from many starts and joined by climbing-image elastic bands, in r²SCAN at 420 eV, in 128 sites with one mean-value k-point. The search then went on from its low forms and hops in 250 sites with the Γ point. In all it took 98 relaxations and 68 bands in r²SCAN. r²SCAN's barrier is from single points on the deciding structures, at 520 eV with one mean-value k-point. HSE06's adds to each of those the change from r²SCAN to HSE06 in the 128-site cell, where both relaxed the forms and the bands. HSE06 had no search of its own. The barrier has no spin polarisation. Single points at 420 eV, with the searches' k-points, then tested the lowest form and the highest saddle against r²SCAN's triplet and, if that lay under 2.5 eV above, against a start with opposite spins. Warnings about magnetism can come from those. A charged cell has a uniform background, and no correction, which would nearly cancel in a barrier. There is no zero-point, thermal, spin–orbit or added dispersion term.", "known_errors": "Against measured barriers of interstitials, r²SCAN missed 13 in covalent semiconductors, mostly silicon, by 0.11 eV on average (at worst 0.75 too low); 5 of H, Li and He in TiO₂, SnO₂ and In₂O₃ by 0.42 eV on average (at worst 1.15 too low); and 10 loosely measured ones, most in nitrides, by 0.43 eV on average (at worst 1.15 too low). HSE06 did about as well. None was of a halogen or in HfO₂, ZrO₂ or Al₂O₃, and a measured barrier can include trapping or be along a harder direction. The search can miss a lower form or path. A second one, with other random starts and twice the effort, moved 3 of 97 barriers by over 0.1 eV. VASP, on the same structures, came within 0.02 eV of 18 r²SCAN barriers of closed-shell defects in hosts with a gap, on average, and 0.11 at worst.", "migration_barrier_eV": {"r2SCAN": 1.27, "HSE06": 1.22}, "r2SCAN_barrier_is_for_travel": "in all three dimensions", "directions": {"about": "These are r²SCAN's as relaxed, and those by extent count from form A. Directions and planes are in the conventional cell, and stand for their equivalents, which together may span more dimensions than one path does. All but the lowest had a lighter search, and so are upper bounds.", "r2SCAN_barriers_by_extent_of_travel_eV": {"in all three dimensions": 1.27}}, "path": {"about": "Structures and energies here are r²SCAN's as relaxed, before the final single points, and energies count from form A. A letter stands for all of a form's copies by symmetry, and a hop may be taken either way. Up to five of the lowest forms are listed, with those on the path. Other atoms than those named may lie well off their sites.", "forms": {"A": {"r2SCAN_energy_eV": 0.0, "is": "P on a site of O, with a displaced O atom 1.6 Å from it. Nearest to the guest are 1 O at 1.64 Å."}, "B": {"r2SCAN_energy_eV": 1.49, "is": "P on a site of O, with a displaced O atom 3.1 Å from it. Nearest to the guest are 6 Mg at 2.27 to 2.28 Å."}}, "hops": [{"hop": 1, "between": ["A", "A"], "largest_moves": "P by 2.6 Å, O by 1.3 Å and O by 1.3 Å", "r2SCAN_energies_along_it_eV": [0.0, 0.36, 1.03, 1.27, 1.1, 0.75, 0.24, 0.0], "is_the_highest": true}, {"hop": 2, "between": ["A", "A"], "largest_moves": "O by 1.6 Å", "r2SCAN_energies_along_it_eV": [0.0, 0.13, 0.22, 0.18, 0.0]}], "a_sequence_of_hops_that_repeats": [1, 2], "at_the_highest_saddle": "Nearest to the guest are 2 O at 1.95 Å and 2 Mg at 2.14 Å."}, "r2SCAN_as_relaxed_by_sites_in_the_supercell_eV": {"128": 1.29, "250": 1.27, "128, for the larger cell's form and saddle": 1.23}, "structures": {"about": "The cells are the host's r²SCAN ones. The atoms are those within 4.5 Å of the guest, in Å from it, as r²SCAN relaxed them. The saddle needn't lie beside the lowest form.", "space_group": "Fm-3m (225)", "conventional_cell_ang": [[4.204, 0.0, 0.0], [0.0, 4.204, 0.0], [0.0, 0.0, 4.204]], "supercell_ang": [[0.0, 10.511, 10.511], [10.511, 0.0, 10.511], [10.511, 10.511, 0.0]], "lowest_form": ["P 0.00 0.00 0.00", "O -0.95 0.95 -0.95", "Mg 2.22 0.19 -0.19", "Mg -0.20 0.19 2.22", "Mg -0.20 -2.22 -0.19", "Mg -2.44 0.09 -0.09", "Mg -0.09 0.09 -2.44", "Mg -0.09 2.44 -0.09", "O 2.05 0.14 2.05", "O 2.05 -2.05 -0.14", "O -0.14 -2.05 2.05", "O 2.04 2.34 -0.16", "O 2.04 0.16 -2.34", "O -0.16 2.34 2.04", "O -0.16 -2.04 -2.34", "O -2.34 -2.04 -0.16", "O -2.34 0.16 2.04", "Mg 1.94 -1.94 1.94", "O -0.02 2.44 -2.44", "O -2.44 2.44 -0.02", "O -2.44 0.02 -2.44", "Mg 1.96 2.23 1.96", "Mg 1.96 -1.96 -2.23", "Mg -2.23 -1.96 1.96", "Mg -2.16 2.16 -2.16", "Mg 1.96 2.28 -2.28", "Mg -2.28 -1.96 -2.28", "Mg -2.28 2.28 1.96", "O 4.14 0.16 -0.16", "O -0.16 -4.14 -0.16", "O -0.16 0.16 4.14", "O -0.14 4.41 -0.13", "O -0.14 0.13 -4.41", "O -4.41 0.13 -0.13"], "highest_saddle": ["P 0.00 0.00 0.00", "O 0.05 1.38 1.38", "O 0.05 -1.38 -1.38", "Mg 0.29 1.50 -1.50", "Mg 0.29 -1.50 1.50", "Mg -2.02 1.01 1.01", "Mg -2.02 -1.01 -1.01", "Mg 2.07 1.03 1.03", "Mg 2.07 -1.03 -1.03", "O -2.27 -1.18 1.18", "O -2.27 1.18 -1.18", "O 2.31 1.23 -1.23", "O 2.31 -1.23 1.23", "Mg 0.04 3.26 1.06", "Mg 0.04 1.06 3.26", "Mg 0.04 -3.26 -1.06", "Mg 0.04 -1.06 -3.26", "O 0.06 3.32 -1.11", "O 0.06 -1.11 3.32", "O 0.06 -3.32 1.11", "O 0.06 1.11 -3.32", "O -2.07 3.19 1.04", "O -2.07 1.04 3.19", "O -2.07 -3.19 -1.04", "O -2.07 -1.04 -3.19", "Mg -2.10 3.17 -1.07", "Mg -2.10 -1.07 3.17", "Mg -2.10 -3.17 1.07", "Mg -2.10 1.07 -3.17", "O 2.16 3.19 1.03", "O 2.16 1.03 3.20", "O 2.16 -3.20 -1.03", "O 2.16 -1.03 -3.20", "Mg 2.24 3.25 -1.06", "Mg 2.24 -1.06 3.25", "Mg 2.24 -3.25 1.06", "Mg 2.24 1.06 -3.25", "O -4.18 1.06 1.06", "O -4.18 -1.06 -1.06", "Mg -4.20 1.06 -1.07", "Mg -4.20 -1.06 1.06", "O 4.23 1.05 1.05", "O 4.23 -1.05 -1.05"]}, "warnings_in_any_run_including_those_set_aside": {"cutoff_below_recommended": "The cutoff of 420 eV is below the recommended 500 eV.", "neb_end_point": "The last end point has a residual force of 0.0725 eV/Å, so the barrier from this end point is underestimated."}, "run_times": ["a first look at one charge, with several r²SCAN relaxations side by side, in our DFT code (129 atoms): 464 s on 16 vCPUs (AMD EPYC).", "a stretch of the search, which is many r²SCAN relaxations and elastic bands, in our DFT code, 3 runs (129 to 251 atoms): 4,977 to 8,074 s each on 16 vCPUs (AMD EPYC).", "r²SCAN single point, in our DFT code, 2 runs (129 atoms): 27 to 41 s each on 16 vCPUs (AMD EPYC).", "r²SCAN single point, at the higher cutoff and on the finer mesh, in our DFT code, 2 runs (251 atoms): 57 to 61 s each on 16 vCPUs (AMD EPYC).", "relaxations in r²SCAN and then in HSE06, in our DFT code (129 atoms): 130 s on 16 vCPUs (AMD EPYC).", "elastic bands in r²SCAN and then in HSE06, with their ends' relaxations, in our DFT code (129 atoms): 622 s on 16 vCPUs (AMD EPYC).", "HSE06 single point, in our DFT code (129 atoms): 86 s on 16 vCPUs (AMD EPYC).", "r²SCAN single points that test a closed shell against spin-polarised states, in our DFT code, 3 runs (129 to 251 atoms): 110 to 571 s each on 16 vCPUs (AMD EPYC)."]}